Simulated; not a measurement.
{"property": "binding energies and charge levels of a defect pair", "host": "α-quartz SiO₂", "formula": "SiO2", "space_group": "P3_221", "defect": "Ge on a site of Si next to Sn on a site of Si", "symbol": "Ge_Si–Sn_Si", "method": "The defects' values and the gaps are calculated by DFT, and not measured. The main ones are the hybrid HSE06's, with PBE0's and r²SCAN's beside them where those were obtained. The program is the DFT code, a plane-wave PAW code, at 420 eV, with one mean-value k-point in each supercell. In every functional the cell is held at r²SCAN's lattice, and the host's sites and the distances between them are r²SCAN's. At each charge r²SCAN relaxed many starts in the small cell (sites, bonds made or broken, spins and random moves), and the best of those in the main cell. HSE06 then relaxed the best few at the charges that might be stable, with further starts where a carrier might settle on one atom. PBE0, whose gap is wider, relaxed HSE06's lowest states again. Charged cells have Kumagai and Oba's correction (Phys. Rev. B 89, 195205), by our own code, with the static permittivity. Band edges are the perfect crystal's in the same functional, a hybrid's from a coarse mesh plus r²SCAN's change to a fine one, and they aren't shifted to the measured gap. As a check of the size, r²SCAN's lowest structures were relaxed again in the large cell. There is no spin–orbit coupling, dispersion term or vibrational energy. Each run's spin is collinear and fixed. Open shells with no net spin were tried only on dangling bonds in a covalent crystal, or where some moments had turned over by themselves. Holes on separate anions were mostly tried only with parallel spins, so their net spin is undecided.", "known_error": "Against 60 measured levels of pairs, most of them in Si and none a deep one in an oxide, this method's HSE06 missed by 0.09 eV on average and by at most 0.42, so close levels or spins may be in the wrong order, and 14 of the 60 came out metastable or at or beyond a band's edge. Against 18 measured binding energies HSE06 missed by 0.21 eV on average and by at most 0.74, nearly always binding too strongly. Other functionals' values weren't checked against measurements. Levels in wide-gap oxides and nitrides are probably less sure, since they move with the share of exact exchange. The large cell moved about 95% of r²SCAN's levels and bindings by 0.09 eV or less, though it tends to move a layered host's further. Searching 61 defects again, with three times the random moves, found a lower state in HSE06 for 5 of them, by 0.2 to 0.5 eV, and at 7 of 183 stable charges.", "definitions": "The two parts are nearest neighbours of their kinds of site, and an interstitial lies beside its partner or on an atom beside it. A binding energy is the separate parts' energy less the pair's, so it's positive where they attract. At a fixed charge the parts share it in the cheapest way that their counted states allow, which may leave a hole (h⁺) or an electron (e⁻) to the crystal. At a given Fermi level each has its own stable charge, and electrons come and go at that level. A neutral defect is the lowest of its neutral state and its charged ones with their carriers given to the crystal, at the band's edge or self-trapped. Each charge has the lowest sites, shape and spin that were found for it, so a level may join states on unlike sites. Levels are thermodynamic. Stable charges, structures and unlabelled values are HSE06's. A level at or just beyond an edge is of a localised state, and may lie inside the real gap, above all where HSE06's is too narrow. Another functional's values are for the same charges, from its own valence band, and may lie outside its own gap. They're left out where no such state was obtained in it, or its lowest isn't counted. A state isn't counted if a carrier has over 30% of its weight spread on the far half of the atoms, so shallow, hydrogen-like levels are missing, and such a donor or acceptor shows as charged across the gap. Nor is one in which the host breaks down at an extreme charge, by joining its anions with more holes than the parts bring or by further atoms leaving their sites, though most that have a milder charge's shape do count, as do most pairs with v_O at +2. Such states weren't searched in full. A state's energy is its cell's less the perfect cell's, with its electrons exchanged at the valence band's top and no reservoir for its atoms. Its nearest atoms are in Å from its middle. An atom's moment is the spin in its share of the cell, which can be a neighbour's dangling bond's. A small v is a vacancy.", "notes_with_values_in_HSE06_unless_they_name_another_method": ["Some of these results are doubtful; see the notes after them."], "band_gap_eV": {"HSE06": 7.78, "PBE0": 8.55, "r2SCAN": 6.6}, "binding_energies": {"at_fixed_charge": [{"reaction": "Ge_Si(0) + Sn_Si(0) → Ge_Si–Sn_Si(0)", "binding_eV": {"HSE06": -0.02, "PBE0": -0.02, "r2SCAN": -0.01, "r2SCAN_in_the_large_cell": 0.0}}, {"reaction": "Ge_Si(0) + Sn_Si(-1) → Ge_Si–Sn_Si(-1)", "binding_eV": {"HSE06": 0.12, "PBE0": 0.12, "r2SCAN": 0.14, "r2SCAN_in_the_large_cell": 0.15}}, {"reaction": "Ge_Si(-1) + Sn_Si(-1) → Ge_Si–Sn_Si(-2)", "doubt": "Undecided, since in HSE06 it would move by +0.9 eV with the rearranged states that aren't counted.", "binding_eV": {"HSE06": 0.86, "PBE0": 0.87, "r2SCAN": 0.8}}], "by_fermi_level_in_HSE06": [{"fermi_level": "the valence band's top", "reaction": "Ge_Si(0) + Sn_Si(0) → Ge_Si–Sn_Si(0)", "binding_eV": {"HSE06": -0.02}}, {"fermi_level": "mid-gap", "reaction": "Ge_Si(0) + Sn_Si(0) → Ge_Si–Sn_Si(0)", "binding_eV": {"HSE06": -0.02}}, {"fermi_level": "the conduction band's bottom", "reaction": "Ge_Si(-1) + Sn_Si(-1) → Ge_Si–Sn_Si(-2)", "doubt": "Undecided, since in HSE06 it would move by +0.9 eV with the rearranged states that aren't counted.", "binding_eV": {"HSE06": 0.86}}], "between_neutral_defects_in_HSE06": {"binding_eV": {"HSE06": -0.02}, "with_their_carriers_in_the_crystal": []}}, "stable_charges_in_HSE06": [0, -1, -2], "charge_transition_levels": [{"transition": "(0/-1)", "above_valence_band_eV": {"HSE06": 6.08, "PBE0": 6.48, "r2SCAN": 5.07, "r2SCAN_in_the_large_cell": 5.08}, "below_conduction_band_in_HSE06_eV": 1.7}, {"transition": "(-1/-2)", "above_valence_band_eV": {"HSE06": 6.46, "PBE0": 6.85, "r2SCAN": 5.53}, "below_conduction_band_in_HSE06_eV": 1.33}], "parts_alone": {"Ge_Si": {"stable_charges_in_HSE06": [0, -1], "charge_transition_levels": [{"transition": "(0/-1)", "above_valence_band_eV": {"HSE06": 7.2, "PBE0": 7.6, "r2SCAN": 6.19, "r2SCAN_in_the_large_cell": 6.2}, "below_conduction_band_in_HSE06_eV": 0.58}]}, "Sn_Si": {"stable_charges_in_HSE06": [0, -1], "charge_transition_levels": [{"transition": "(0/-1)", "above_valence_band_eV": {"HSE06": 6.23, "PBE0": 6.62, "r2SCAN": 5.22, "r2SCAN_in_the_large_cell": 5.23}, "below_conduction_band_in_HSE06_eV": 1.56}]}}, "states": [{"method": "HSE06", "charge": 1, "stable_for_fermi_levels_eV": null, "net_spin_μB": 1, "structure": "One Ge lies on a 4-fold site of Si, with 4 O at 1.71 to 1.74 Å. One Sn lies 0.32 Å from a 4-fold site of Si, with 4 O at 1.88 to 2.09 Å. Those two atoms are 3.29 Å apart. Its largest moments, in μB, are 0.76 on O.", "energy_eV": {"HSE06": -9042.211}, "of_which_Kumagai_Oba_correction_eV": 0.532}, {"method": "HSE06", "charge": 0, "stable_for_fermi_levels_eV": [0.0, 6.08], "net_spin_μB": 0, "structure": "One Ge lies on a 4-fold site of Si, with 4 O at 1.72 to 1.73 Å. One Sn lies on a 4-fold site of Si, with 4 O at 1.90 to 1.91 Å. Those two atoms are 3.26 Å apart.", "energy_eV": {"HSE06": -9042.469}, "of_which_Kumagai_Oba_correction_eV": 0, "nearest_atoms": ["Ge -0.48 1.24 0.95", "Sn 0.48 -1.24 -0.95", "O -1.03 2.75 0.34", "O -0.70 0.15 -0.37", "O 1.17 1.33 1.44", "O -1.39 0.66 2.30", "O -0.66 -2.62 -1.57", "O 1.63 -0.65 -2.35", "O 1.60 -1.82 0.48"], "next_state_found": {"method": "HSE06", "higher_by_eV": {"HSE06": 0.05}, "net_spin_μB": 0, "structure": "One Ge lies on a 4-fold site of Si, with 4 O at 1.72 to 1.73 Å. One Sn lies on a 4-fold site of Si, with 4 O at 1.90 to 1.91 Å. Those two atoms are 3.25 Å apart."}}, {"method": "HSE06", "charge": -1, "stable_for_fermi_levels_eV": [6.08, 6.46], "net_spin_μB": 1, "structure": "One Ge lies on a 4-fold site of Si, with 4 O at 1.71 to 1.76 Å. One Sn lies 0.31 Å from a 4-fold site of Si, with 4 O at 1.97 to 2.08 Å. Those two atoms are 3.00 Å apart. Its largest moments, in μB, are 0.40 on Sn, 0.24 on O and 0.16 on O.", "energy_eV": {"HSE06": -9036.385}, "of_which_Kumagai_Oba_correction_eV": 0.187, "nearest_atoms": ["Ge 0.28 -1.18 -0.88", "Sn -0.28 1.18 0.88", "O -1.03 -0.15 -0.54", "O -0.45 -2.68 -1.36", "O 1.36 -0.59 -2.13", "O 1.36 -1.68 0.42", "O -1.17 2.87 0.37", "O -1.52 0.63 2.32", "O 1.15 1.96 2.07"], "next_state_found": {"method": "HSE06", "higher_by_eV": {"HSE06": 0.07}, "net_spin_μB": 1, "structure": "One Ge lies on a 4-fold site of Si, with 4 O at 1.71 to 1.74 Å. One Sn lies 0.35 Å from a 4-fold site of Si, with 4 O at 1.97 to 2.05 Å. Those two atoms are 3.06 Å apart. Its largest moments, in μB, are 0.41 on Sn, 0.22 on O and 0.17 on O."}}, {"method": "HSE06", "charge": -2, "stable_for_fermi_levels_eV": [6.46, 7.78], "net_spin_μB": 0, "structure": "One Ge lies on a 4-fold site of Si, with 4 O at 1.70 to 1.79 Å. One Sn lies 0.46 Å from a 4-fold site of Si, with 4 O at 2.03 to 2.36 Å. Those two atoms are 2.79 Å apart.", "energy_eV": {"HSE06": -9029.929}, "of_which_Kumagai_Oba_correction_eV": 1.099, "nearest_atoms": ["Ge 0.15 -1.12 -0.81", "Sn -0.15 1.12 0.81", "O -1.32 -0.28 -0.68", "O -0.35 -2.76 -1.29", "O 1.28 -0.60 -2.10", "O 1.31 -1.70 0.42", "O -1.18 2.82 0.42", "O -1.49 0.57 2.26", "O 1.05 2.03 2.30", "O 2.39 1.73 4.45"]}], "search": {"charges_tried": [-4, -3, -2, -1, 0, 1], "r2SCAN_relaxations_in_the_small_cell": 218, "r2SCAN_relaxations_in_the_main_cell": 35, "HSE06_relaxations": 16}, "host_crystal": {"lattice": "relaxed in r²SCAN", "primitive_cell_Å": ["4.9208 0.0000 0.0000", "-2.4604 4.2615 0.0000", "0.0000 0.0000 5.4165"], "atoms_Å": ["Si 2.3079 0.0000 3.6110", "Si -1.1539 1.9987 1.8055", "Si 1.3064 2.2628 0.0000", "O -1.0889 3.1153 2.9720", "O 0.3069 1.7608 1.1665", "O 0.7820 3.6469 4.7775", "O 3.2424 0.6146 2.4444", "O 1.3715 1.1462 4.2499", "O 2.7673 2.5007 0.6389"], "static_permittivity_in_r2SCAN_xx_yy_zz": [4.4, 4.4, 4.6], "supercells": {"small": {"atoms": 72, "nearest_image_Å": 10.1}, "main": {"atoms": 144, "nearest_image_Å": 13, "matrix": [[-2, 1, 0], [-2, -3, 0], [2, 1, 2]], "k_point": [0.23, -0.23, -0.25]}, "large": {"atoms": 288, "nearest_image_Å": 16.9}}}, "notes_on_the_results": {"notes_with_values_in_HSE06_unless_they_name_another_method": ["Ge_Si–Sn_Si(-4) has a state in which atoms of the host have left their sites, which isn't counted, whether the host or a guest holds the further electrons. It would lie under the more positive charges for a Fermi level above 7.37 eV.", "Ge_Si–Sn_Si(-3) has a state in which atoms of the host have left their sites, which isn't counted, whether the host or a guest holds the further electrons. It would lie under the more positive charges for a Fermi level above 7.23 eV.", "Ge_Si–Sn_Si(-2) has a state in which atoms of the host have left their sites, which isn't counted, whether the host or a guest holds the further electrons. It would lie under the more positive charges for a Fermi level above 5.82 eV. The state that is given lies 0.90 eV above it.", "The search of Ge_Si–Sn_Si(-2) was cut short, or few of its relaxations ended as this defect, so a lower state may be missing.", "Ge_Si(-2) has a state in which atoms of the host have left their sites, which isn't counted, whether the host or a guest holds the further electrons. It would lie under the more positive charges for a Fermi level above 6.74 eV.", "Sn_Si(-2) has a state in which atoms of the host have left their sites, which isn't counted, whether the host or a guest holds the further electrons. It would lie under the more positive charges for a Fermi level above 6.16 eV."]}, "run_times": ["search of many r²SCAN relaxations, four at a time, in the small cell, 8 runs (72 atoms): 269 to 1,060 s each on 16 vCPUs (AMD EPYC).", "r²SCAN relaxation, in the main cell, 36 runs: 29 to 180 s each on 8 vCPUs (AMD EPYC).", "HSE06 band edges, in the primitive cell (9 atoms): 14 s on 32 vCPUs (AMD EPYC).", "r²SCAN band edges, in the primitive cell, 2 runs (9 atoms): 5 to 16 s each on 32 vCPUs (AMD EPYC).", "HSE06 relaxation, in the main cell, 17 runs: 5 to 17 s each on one H100.", "r²SCAN relaxation, in the large cell: 27 s on 32 vCPUs (AMD EPYC).", "r²SCAN relaxation, in the large cell, 3 runs: 5 to 14 s each on one H100.", "PBE0 relaxation, in the main cell, 4 runs: 5 to 7 s each on one H100.", "PBE0 band edges, in the primitive cell (9 atoms): 12 s on 32 vCPUs (AMD EPYC)."]}